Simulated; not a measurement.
{"formula": "Mg4RhPt2Au", "space_group": "R-3m", "property": "orbital make-up of the electronic states", "method": {"name": "r²SCAN, with Löwdin's projections of the states", "program": "our DFT code", "known_error": "In our tests on 61 crystals, our DFT code and VASP agreed within 0.05 eV on a centre and 1 point on a share nine times in ten, but another choice of orbitals often changes a share by 10 to 60% of itself, and typically moves a centre by 0.1 eV, or by 0.3 for an early metal's d and 0.7 for a metal's p."}, "notes": ["Our DFT code projects the states on free atoms' orbitals, made orthogonal by Löwdin's method, and our own script averages over energy, so counts and shares are approximate.", "A shell's centre is the mean energy of the middle 80% of its filled states, over all its element's atoms, and its marks are the means around their 10% and 90% points. Its count includes its share of the bonds, so a formally empty shell has one too.", "Energies are from the Fermi level, and states are counted down to −12 eV. A shell may have gaps between its marks, so its centre is a mean and needn't be a level. Weight in a distant band can pull a mark far out, and the centre too.", "Densities of states are of both spins, and are converged to about 5%, except beside narrow peaks and in dips. Those at the Fermi level are averaged over about 0.1 eV, so beside a steep edge they take in its tail.", "These states are calculated without spin–orbit coupling, which would split Au 5d and Pt 5d."], "caution": "Some of these results are doubtful; see the notes after them.", "values": {"filled_shells": {"Rh 4d": {"electrons_per_atom": 8.9, "centre_eV": -2.07, "lower_mark_eV": -3.9, "upper_mark_eV": -1.0}, "Pt 5d": {"electrons_per_atom": 9.4, "centre_eV": -3.4, "lower_mark_eV": -4.9, "upper_mark_eV": -2.0}, "Au 5d": {"electrons_per_atom": 9.8, "centre_eV": -5.4, "lower_mark_eV": -6.1, "upper_mark_eV": -3.5}}, "states_at_the_fermi_level_per_eV_per_atom": 0.46, "mean_states_per_eV_per_atom_in_ranges_from_the_fermi_level": {"−1.5 to 0 eV": 0.4, "−0.3 to 0 eV": 0.36, "0 to 0.3 eV": 0.42, "0 to 1.5 eV": 0.31}, "shares_at_the_fermi_level_percent": {"Rh 4d": 26, "Pt 5d": 19, "Au 5d": 4, "the rest": 52}, "states_at_the_fermi_level_per_eV_per_atom_of_its_element": {"Rh 4d": 0.94, "Pt 5d": 0.35, "Au 5d": 0.14}}, "structure": {"cell": {"a": 4.46, "c": 21.816}, "sites": [["Mg", "6c", 0, 0, 0.1224], ["Mg", "6c", 0, 0, 0.3727], ["Rh", "3a", 0, 0, 0], ["Pt", "6c", 0, 0, 0.2503], ["Au", "3b", 0, 0, 0.5]], "relaxed_in": "r²SCAN", "starting_structure": "a calculated one from the Alexandria database"}, "ground_state": {"method": "r²SCAN", "program": "our DFT code", "energy_above_hull_meV_per_atom": 32, "magnetic_order": "none"}, "notes_on_the_results": {"notes": ["Within 1.5 eV of the Fermi level the density of states, per eV and atom and averaged over about 0.1 eV, is highest (1.19) at the lower end of that range. Within 1.5 eV of the Fermi level it is lowest (0.16) at −0.45 eV.", "The rest of the states lies in shells that aren't named, such as most elements' outer s, or in no orbital, as between the atoms. At the Fermi level it is so large that the named shells are a poor description. Most metals' empty p shells aren't projected on, so their neighbours' counts and shares take in part of that weight."]}, "run_times": {"this_property": ["Our DFT code, r²SCAN single point with density of states (8 atoms, 9×9×9 k-mesh, 17×17×17 k-mesh for the density of states): 24 s on 16 vCPUs (AMD EPYC)."]}}